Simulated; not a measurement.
{"defect": "a dangling bond on As, backed by two Ga and one Al", "passivant": "Cl", "place": "1.0 Å into the GaAs from interface 2, the lower As-terminated (001) face of GaAs under Al₂O₃", "stack": "Al₂O₃ on As-terminated GaAs(001)", "series": ["one dangling bond's passivants (at H107, a dangling bond on As, backed by two Ga and one Al) in a stack of Al₂O₃ on As-terminated GaAs(001), by the passivant", "Cl on the dangling bonds in a stack of Al₂O₃ on As-terminated GaAs(001)"], "model": "The clean cell has 242 atoms and is 11.3 × 11.3 Å in the plane. It repeats 19 Å of GaAs and 12 Å of amorphous Al₂O₃, with no vacuum. The cell is a periodic stack of 19 Å of GaAs(001), at its own r²SCAN lattice in the plane, and 12 Å of amorphous Al₂O₃, of about 3.1 g/cm³. The channel's two faces have 12 As–Al and 4 As–H bonds, and 4 As–As between their own atoms. The film has just enough oxygen to close every shell. The learned potentials NEP89 and PET-MAD melted the film and cooled it over about 110 ps, with restraints that kept the faces' chosen bonds, the layers and a small dipole, and kept it from crystallising. It was chosen from several such quenches for a clean gap and a weak field in the channel, in r²SCAN. r²SCAN made and undid 24 defects in it, to let it settle, and relaxed its atoms and its period. A real interface has many local structures, and this is only one model. Its faces' As was allowed to bond to the film's metal but not to O, which sets a large dipole. Eight As atoms there are threefold. In HSE06 the film's bands, and probably its defects' levels with them, lie 1.0 eV lower against the channel than on a cation-terminated (001) face, and the barrier for electrons is 0.4 eV in place of 1.4. Measured barriers are nearer the latter.", "method": "Plane-wave PAW DFT in our DFT code, with waves that fade out about a cutoff of 510 eV and end at 561, the one k-point (¼, ¼, ¼) and 0.01 eV of Gaussian smearing. The meta-GGA r²SCAN and the screened hybrid HSE06 each relaxed all the atoms, at a fixed lattice. The learned potential PET-MAD, which knows no charge, relaxed 10 starts of the bare defect and 40 with the passivant, and proposed their forms. Rough neutral single points, and then the relaxed states' orbitals, suggested which charges could be stable with the Fermi level between about -1.6 and 1.8 eV on HSE06's scale below. No charge past ±4 was tried, nor past ±2 in a cell that differs from the clean one only by an O atom or an added H. r²SCAN relaxed the likeliest forms, and any that were built by rule, with the charge +1, 0 or −1 when bare and 0 or −1 with the passivant. In each charge that the passivated one held, it also relaxed any new form among the lowest two that another learned potential found from those forms and 32 or more distortions. For the passivated defect that search had two rounds, whose starts and forms are counted together, repeats included. The second had more and other distortions, and handed up to twice as many forms to r²SCAN. HSE06 relaxed the lowest of them, and further starts. Each charge's lowest state was then solved again with a free spin and a search for lower electronic states. A charge counts only if it stays at the defect, and its periodic images are removed by this study's own solution of Komsa and Pasquarello's model for layered dielectrics. The single points are only of the charges that HSE06 holds. So small a cell can't show a shallow level. A layer's band edges are calculated apart, in the same functional on a k-mesh, and lined up by the potential at its inner atoms. They are the bulk material's, and lack a thin layer's confinement, though a monolayer's are those of the lone sheet. A crystal's have r²SCAN's shift from spin–orbit coupling, which nothing else has, and a glass's lie in the tails of its bands. No energy has vibrations or temperature.", "known_errors": "Against 10 measured activation energies of H₂'s reaction with dangling bonds and of the H's loss, with zero-point terms, HSE06 was 0.35 eV off on average (16% of their size). That missed our marks, but beat predicting no change between like cases. The others' mean misses were: HISS 0.36 eV (17%), r²SCAN 0.39 eV (18%). At the Si and Ge of a channel, its barriers counted from H₂ in the gas were on average 0.33 eV too low (21%), and its energies to free an H atom 0.48 eV too high (18%). Some of the measured barriers count from H₂ dissolved in the oxide, which could move that first error by 0.1 eV (6%) either way. Those are all in Si, SiGe, SiC or SiO₂, and no other material's, passivant's or step's energy was checked. r²SCAN's anharmonic X–H stretches were on average 2.6% from 12 measured ones, some of them on free surfaces. That failed our check, as it did no better between like cases than predicting no change. Against 10 measured levels of dangling bonds at Si and SiC under SiO₂, HSE06 was 0.58 eV off on average (28% of the gap). That failed our check, as it did no better between like cases than predicting no change. On Si its +1/0 levels were on average 0.31 eV too low (28%), and its 0/−1 levels 0.13 eV too high (12%). On SiC those of a C adatom over a second-layer C, which may not be the measured centre, were 2.01 eV too high (62%). Against 46 measured levels of main-group defects in bulk crystals, placed in the middle of such stacks' channels, HSE06 gave a value for 43, and was 0.13 eV off on average (7% of the gap). That missed our marks, but beat predicting no change between like cases. Against 24 measured levels of transition metals placed likewise, HSE06 was 0.18 eV off on average (13% of the gap). That passed our check. Against 9 measured levels in insulators, which are less surely assigned, HSE06 gave a value for 7, and was 0.54 eV off on average (8% of the insulator's calculated gap), mostly too low. That missed our marks, but beat predicting no change between like cases. Against 36 measured valence offsets at insulators, HSE06 was 0.73 eV off on average (36% of their size), mostly too low. That missed our marks, but beat predicting no change between like cases. HSE06's isotropic hyperfine couplings were a median of 22% from 9 measured ones. That missed our marks, but beat predicting no change between like cases. This stack's HSE06 barrier for holes from GaAs into amorphous Al₂O₃, as a mean over its interfaces, is 1.01 eV (36%) over the median of 3 laboratories' measurements, which span 0.7 eV. This stack's HSE06 barrier for electrons from the valence edge of GaAs into amorphous Al₂O₃, as a mean over its interfaces, is 1.87 eV (54%) under the median of 2 laboratories' measurements. A 4×4 k-mesh moved r²SCAN's formation energies of seven defects by up to 0.03 eV (about 1%) in a stack on Si that is 12 Å wide, and a Si vacancy's by 0.18 eV (about 5%) in one of 11 Å. The search for forms had one round unless the method says two, and it can miss a lower one, above all in a glass. After one round, a harder search put some charge over 0.1 eV lower in r²SCAN in 18 of 70 random defects, by 0.55 eV on average (19% of those formation energies) and up to 1.3. After two, a third round did so in 8 of 50 others, by 0.47 eV on average (23% of those formation energies) and up to 1.0. A state with fewer than two unpaired electrons had our DFT code's light search for lower electronic states, and its standard one lowered none of 180 such states. In 139 defects, VASP's r²SCAN levels on the same structures differed by 0.02 eV on average (0.8% of the first layer's HSE06 gap). In 73 cases drawn at random, a wider search from another seed found a passivated form over 0.1 eV lower in r²SCAN for 21, by up to 3.44 eV (74% of its binding energy). In 69 cases, VASP's r²SCAN binding energy on the same structures differed by 0.03 eV on average (0.5%).", "notes": ["The stack was built round an H atom at this site, so a larger passivant may have less room than one that was there as the insulator grew.", "In each charge the search preferred forms in which the passivant stays as a cap on that atom. One with other bonds can be lower.", "In HSE06 the passivant isn't only a cap, as it also bonds to other atoms: in charge 0, Al184. Such a charge's energies aren't those of one bond.", "With the passivant: Other charges were tried only in r²SCAN, which gave none that HSE06 took up. This cell can't show a shallow level."], "conventions": "Edges, levels and orbitals count from each functional's own valence edge of GaAs, where that layer comes nearest to the bare defect. A built-in field makes that edge vary with depth, which moves any energy that changes the charge. A binding energy is what it takes to remove the passivant, and a reaction energy is negative where passivation gives energy off. An energy at an edge or at mid-gap has the Fermi level there in GaAs, and each defect in its lowest held charge. Atoms keep their numbers in the clean stack, added ones follow those, and z runs across the layers. Each near atom is at its periodic image nearest the defect, so a bond may cross the cell's edge. An IAO charge is an atom's charge in our DFT code's intrinsic atomic orbitals.", "band_edges_eV": {"HSE06": {"GaAs": {"valence": 0.0, "conduction": 1.25}, "amorphous Al₂O₃": {"valence": -3.64, "conduction": 1.79}}, "HISS": {"GaAs": {"valence": 0.0, "conduction": 1.62}, "amorphous Al₂O₃": {"valence": -4.22, "conduction": 2.29}}, "TASK": {"GaAs": {"valence": 0.0, "conduction": 1.56}, "amorphous Al₂O₃": {"valence": -3.36, "conduction": 2.76}}, "r²SCAN": {"GaAs": {"valence": 0.0, "conduction": 0.85}, "amorphous Al₂O₃": {"valence": -3.06, "conduction": 1.32}}, "G₀W₀ from HSE06, in the bulk crystal, on HSE06's scale, with no like correction to the defect's levels": {"known_error": "G₀W₀'s edges aren't shown to be better than the hybrids'. It has no vertex terms or vibrations, its gap of Si is 1.41 eV, or 26% over the 1.12 measured at room temperature, and a start from r²SCAN made seven crystals' gaps 6 to 15% narrower.", "GaAs": {"valence": -0.58, "conduction": 0.91}}}, "binding_energy_eV": {"against a free Cl atom": {"at the valence edge": {"HSE06": 1.0, "HISS": 0.88, "r²SCAN": 1.55}, "at mid-gap": {"HSE06": 1.63, "HISS": 1.69, "r²SCAN": 1.97}, "at the conduction edge": {"HSE06": 1.92, "HISS": 1.78, "r²SCAN": 2.27}}}, "reaction_energy_at_mid-gap_eV": {"exchanging atoms with Cl₂ molecules": {"HSE06": -0.32, "HISS": -0.48, "r²SCAN": -0.68}, "from HCl, giving off 1/2 H₂": {"HSE06": 0.66, "HISS": 0.54, "r²SCAN": 0.29}}, "effect on the gap of GaAs": {"bare, it has a deep level in the gap; with the passivant, it is neutral across the gap": ["HSE06", "HISS", "r²SCAN"]}, "lowest_held_charges_as_the_Fermi_level_rises_through_that_gap": {"bare": {"HSE06": ["+1", "−1"], "HISS": ["+1", "−1"], "TASK": ["+1", "−1"], "r²SCAN": ["+1", "−1"]}, "passivated": {"HSE06": ["0"], "HISS": ["0"], "r²SCAN": ["0"]}}, "charge_transition_levels_eV": {"bare": {"+1/−1": {"HSE06": 1.09, "HISS": 1.26, "TASK": 0.89, "r²SCAN": 0.79}}, "passivated": "No deep level was found."}, "agreement_of_the_functionals": {"spread_of_the_binding_energy_at_mid-gap": "0.34 eV, or 21% of HSE06's binding energy", "all_give_the_reaction_with_the_elements_one_sign": true, "all_give_one_effect_on_the_gap": true}, "bare_at_mid-gap_in_HSE06": [{"charge": "+1", "net_spin_moment_mu_B": 0, "atoms": [{"atom": "As3", "bonds_angstrom": {"As6": 2.483, "Ga11": 2.491, "Ga12": 2.519, "Al184": 2.774}, "bond_angles_degrees": [92.9, 99.7, 102.8, 107.6, 117.2, 132.5], "iao_charge": -0.08, "iao_charge_in_the_clean_stack": -0.13}], "new_bonds_angstrom": {"As3–As6": 2.48}, "largest_move_of_a_host_atom_angstrom": {"within 5 Å": 1.23, "beyond": 0.12}, "included_correction_for_periodic_images_eV": 0.04}], "passivated_in_HSE06": [{"charge": "0", "net_spin_moment_mu_B": 0, "atoms": [{"atom": "Cl243", "bonds_angstrom": {"As3": 2.27, "Al184": 2.387}, "bond_angles_degrees": [102.9], "iao_charge": -0.11}, {"atom": "As3", "bonds_angstrom": {"Cl243": 2.27, "Ga11": 2.447, "Ga12": 2.463}, "bond_angles_degrees": [85.5, 92.4, 105.7], "iao_charge": 0.03, "iao_charge_in_the_clean_stack": -0.13}, {"atom": "Al184", "bonds_angstrom": {"O196": 1.85, "O125": 1.87, "O215": 1.877, "O208": 1.895, "O181": 1.895, "Cl243": 2.387}, "iao_charge": 1.2, "iao_charge_in_the_clean_stack": 1.18}], "new_bonds_angstrom": {"As3–Cl243": 2.27, "Al184–Cl243": 2.39}, "broken_bonds_angstrom": {"As3–Al184": 3.64}, "largest_move_of_a_host_atom_angstrom": {"within 5 Å": 1.33, "beyond": 0.25}, "included_correction_for_periodic_images_eV": 0.0, "near_atoms_angstrom": {"As3": [0.82, 0.62, 0.49], "Cl243": [-0.82, -0.62, -0.49], "Ga11": [-0.97, 1.51, 1.91], "Ga12": [1.72, -1.34, 1.69], "Al184": [-0.08, -0.78, -2.75], "O125": [1.75, -0.6, -2.44], "O208": [-0.08, 1.11, -2.86], "Al221": [1.83, 1.22, -2.71], "O196": [-0.08, -2.61, -2.5], "O215": [-1.92, -0.96, -3.11], "As24": [-2.57, -0.01, 2.97], "As8": [-2.13, 3.28, 0.45], "O116": [1.84, 2.97, -2.17], "Ga16": [-3.86, -1.4, 1.23], "As6": [-2.88, -3.28, -0.12], "Al180": [-1.93, -2.98, -2.57], "As20": [3.21, 0.1, 3.06], "As19": [0.36, 2.95, 3.31], "O181": [0.05, -0.89, -4.64], "Al117": [-3.65, -0.84, -3.23]}}], "charges_tried_and_not_held_with_the_passivant": {"r²SCAN": {"−1": "an electron lay in the stack's own empty states, wholly or in part"}}, "run_times": ["r²SCAN relaxation in our DFT code, 11 runs (241 to 242 atoms): 146 to 2,433 s each on 16 vCPUs (AMD EPYC, Intel Xeon).", "search of the defect's forms with the learned potential PET-MAD, 3 runs (241 to 242 atoms): 136 to 306 s each on 16 vCPUs (AMD EPYC, Intel Xeon).", "r²SCAN single point with a search for lower states in our DFT code, 4 runs (241 to 242 atoms): 100 to 299 s each on 32 vCPUs (AMD EPYC, AMD EPYC 9755, Intel Xeon).", "r²SCAN rough single points on the proposed forms in our DFT code, 2 runs (241 to 242 atoms): 158 to 173 s each on 16 vCPUs (AMD EPYC).", "r²SCAN relaxation in our DFT code, 3 runs (241 atoms): 29 to 39 s each on one H100.", "HSE06 relaxation in our DFT code (242 atoms): 32 s on one H200.", "HSE06 single point with a search for lower states in our DFT code (242 atoms): 48 s on one H200.", "HSE06 relaxation in our DFT code, 6 runs (241 to 242 atoms): 251 to 2,585 s each on 32 vCPUs (AMD EPYC, AMD EPYC 9755, Intel Xeon).", "HSE06 single point with a search for lower states in our DFT code, 2 runs (241 atoms): 46 s each on one H100.", "HISS single point with a search for lower states in our DFT code, 2 runs (241 to 242 atoms): 891 to 894 s each on 32 vCPUs (AMD EPYC).", "HISS single point with a search for lower states in our DFT code (242 atoms): 74 s on one H200.", "HISS single point with a search for lower states in our DFT code (241 atoms): 62 s on one H100.", "TASK single point with a search for lower states in our DFT code, 3 runs (241 to 242 atoms): 99 to 339 s each on 32 vCPUs (AMD EPYC, AMD EPYC 9755).", "relaxations with a learned potential, and not DFT, 2 runs (242 atoms): 6 to 12 s each on one shared H100.", "HSE06 single point with a search for lower states in our DFT code (242 atoms): 1,152 s on 32 vCPUs (AMD EPYC)."]}